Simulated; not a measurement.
{"material": "amorphous SiO₂/largely crystalline HfO₂ with an oxide layer of 50% Mo and 50% Zr", "family": "dipole layers between amorphous silica and largely crystalline hafnia", "design": {"dopant": "Zr", "codopant": "Mo", "share": 50}, "added_cations_1e14_per_cm2": {"Mo": 3.63, "Zr": 3.63}, "method": "Learned potentials made this structure. NEP89 quenched the two films, and PET-MAD relaxed them, and then, with every mass set to 25 u, melted the middle of the stack at 5000 K, held it at 3200 K for 4.5 ps, cooled it to 1400 K in 9 ps and then to 100 K, and relaxed it. r²SCAN at 500 eV (PAW, Γ point, dipole correction) then relaxed it for up to 12 steps, towards 0.12 eV/Å. Atoms tagged 0 stayed where the potentials put them, and those tagged 2 moved as one body. The undoped stacks' and crystalline oxides' values were calculated beforehand in the DFT code, with the same PAW files. A threshold shift is the vacuum step of a blank, which is the same stack with a layer of HfO₂, less this stack's.", "check_against_measurements": "This method missed its check: for six elements, differences between mean shifts were 0.32 V off, where 0.25 was allowed and predicting no change gives 0.44. That supports a large change's direction, and not its size. The other quantities are unchecked. No measured shift was compared for Mo. No measured shift was compared for Zr.", "limits": "There is no silicon channel, gate metal or fixed charge, and the layer was put at the interface by hand. The potentials have no explicit long-range electrostatics. PET-MAD's energies favour large dipoles more than r²SCAN's do, so it probably exaggerates differences between layers. The slab's free faces can set its gap. The melt's height is fixed by an assumed volume for each oxide, which the added thickness mostly repeats.", "note": "This is one small glass. Its step scatters from glass to glass by 0.6 to 1.2 V, depending on the layer, so only the mean of many is a prediction. A state's shares are as the DFT code divides it among the atoms, and another division would give other shares.", "zero_of_the_shifts": "The blank only adds HfO₂ to HfO₂, which should shift nothing, yet its vacuum step lies 0.26 ± 0.05 V from that of the stack with no layer, for an unknown cause. So the zero of these shifts is unsure by about that much, and those from the blank were mostly more negative than the measured ones. This layer's mean shift is negative from the blank and positive from the stack with no layer, so the calculation doesn't show which way it moves a threshold.", "threshold_shift_of_all_cells_V": {"mean": -0.153, "standard_error": 0.071, "cells": 123, "mean_from_the_stack_with_no_layer": 0.115}, "r2SCAN": {"vacuum_step_hafnia_less_silica_eV": -1.063, "slab_gap_eV": 2.476, "highest_filled_state_shares": {"O": 0.95, "Si": 0.0, "Hf": 0.04, "Mo": 0.0, "Zr": 0.01}, "lowest_empty_state_shares": {"O": 0.37, "Si": 0.0, "Hf": 0.02, "Mo": 0.58, "Zr": 0.02}, "threshold_shift_V": -0.461, "largest_force_left_eV_per_angstrom": 0.484, "dopants": {"Mo": {"effective_coordination_number": 4.12, "oxygen_bond_angstrom": 1.8, "share_of_its_oxygens_on_Si": 0.06, "share_of_its_oxygens_on_Hf": 0.56}, "Zr": {"effective_coordination_number": 5.41, "oxygen_bond_angstrom": 2.091, "share_of_its_oxygens_on_Si": 0.14, "share_of_its_oxygens_on_Hf": 0.64}}, "Si_O_Si_bridges": 46, "oxygens_on_one_Si": 4, "O_O_bonds": 0}, "structure_from_the_learned_potentials": {"cell_angstrom": [10.5, 10.5, 30.0], "elements": "O Si Si O O O Si O O O O Si O Si Si O Si Si O O O Si Si O O O O O O O O O Si O O O Si Si O O O Si O O O O Si O Si O Si O O O O Si O O Si Si O O Si Si O O Si O Si O O O Hf O O Hf O O Hf O O O Hf Hf Hf O O Hf O O Hf O O Hf O O O Hf O O O O O O Hf Hf O O O O O O O O O O O Hf Hf O O O O O O Hf Hf O O Hf O O Hf Hf Hf O O O O Hf O Hf Hf Hf O Mo O Zr O O O O Zr O O O O O Mo Zr O O O Mo O Zr O O O O O Mo", "tags": "1101111001111010111110111011011110010100000000110000011001111100100100001221221122211221221112221111111221112112122212211121221222112222211112211111111111111111111111111111", "positions_angstrom": [[1.331, 2.431, 9.728], [1.676, 7.996, 9.407], [0.545, 3.571, 8.884], [0.298, 2.372, 12.156], [10.471, 4.641, 9.965], [8.247, 3.018, 11.943], [4.597, 2.691, 11.557], [4.433, 6.752, 5.297], [5.133, 9.379, 5.793], [8.134, 8.935, 10.197], [4.854, 5.469, 9.522], [10.19, 6.078, 10.608], [8.803, 0.561, 12.924], [8.955, 9.348, 6.934], [5.34, 9.142, 11.678], [5.259, 4.156, 5.353], [7.701, 7.464, 11.24], [7.935, 9.685, 13.111], [1.291, 8.702, 12.922], [4.991, 1.962, 10.158], [7.607, 5.787, 11.896], [8.358, 6.497, 8.187], [2.349, 9.48, 11.986], [5.668, 3.875, 11.916], [3.002, 3.05, 11.584], [4.256, 7.725, 7.734], [8.635, 6.508, 9.886], [10.427, 6.092, 12.179], [6.817, 6.023, 8.111], [4.783, 1.74, 12.899], [8.488, 8.219, 12.523], [6.439, 9.97, 12.543], [5.696, 0.638, 9.484], [9.848, 2.943, 7.91], [9.446, 10.3, 8.148], [6.08, 7.725, 11.321], [4.066, 5.213, 5.731], [1.681, 2.081, 11.316], [5.896, 3.523, 7.763], [5.955, 1.586, 5.838], [10.474, 4.151, 5.62], [6.244, 3.152, 6.217], [1.408, 8.662, 7.971], [2.59, 8.597, 5.73], [10.284, 9.016, 6.008], [8.441, 7.936, 7.507], [7.226, 4.25, 11.492], [9.541, 0.862, 10.531], [6.064, 0.06, 6.451], [7.864, 3.404, 6.031], [1.165, 8.214, 6.438], [2.559, 4.74, 5.283], [1.379, 4.453, 7.787], [7.289, 0.822, 9.532], [2.161, 0.606, 11.799], [1.242, 4.994, 6.235], [0.971, 6.608, 6.266], [2.568, 6.642, 9.367], [9.303, 1.739, 11.895], [8.62, 10.378, 9.61], [5.08, 9.903, 10.291], [7.186, 4.127, 9.871], [9.262, 3.897, 6.695], [3.867, 6.323, 8.524], [2.26, 9.053, 10.415], [5.434, 0.229, 7.951], [4.122, 8.143, 6.136], [0.302, 7.398, 9.946], [6.134, 4.733, 8.825], [9.126, 5.378, 7.337], [7.634, 10.082, 6.294], [3.843, 5.244, 7.33], [1.834, 10.498, 20.561], [5.586, 7.686, 22.9], [5.585, 10.409, 22.706], [7.612, 2.332, 18.94], [9.086, 7.686, 22.898], [7.338, 5.2, 24.661], [0.485, 2.94, 18.441], [7.342, 3.804, 20.391], [9.088, 10.409, 22.707], [0.335, 2.759, 24.711], [9.086, 3.907, 24.288], [9.153, 10.378, 20.635], [5.761, 0.001, 20.597], [3.835, 5.2, 24.661], [9.084, 2.435, 22.898], [9.397, 5.75, 17.017], [3.835, 8.008, 24.713], [7.336, 2.758, 24.717], [7.303, 7.779, 19.345], [0.269, 1.086, 21.214], [4.192, 5.358, 16.726], [9.087, 9.156, 24.29], [0.337, 8.008, 24.713], [0.337, 10.451, 24.664], [2.405, 3.851, 18.5], [2.133, 4.88, 20.546], [6.011, 1.15, 15.433], [7.394, 9.173, 20.786], [7.351, 6.29, 21.052], [5.287, 8.964, 19.412], [0.349, 6.334, 20.991], [0.335, 5.201, 24.661], [2.087, 3.906, 24.288], [3.779, 2.317, 19.197], [5.172, 3.961, 18.666], [0.955, 9.81, 18.472], [7.336, 10.449, 24.664], [8.996, 6.503, 19.049], [9.42, 1.419, 19.191], [9.088, 5.16, 22.704], [3.822, 0.855, 20.907], [2.087, 10.409, 22.706], [5.587, 5.16, 22.705], [5.587, 2.435, 22.901], [7.446, 1.177, 20.995], [5.587, 3.907, 24.288], [7.336, 6.571, 23.188], [9.16, 9.089, 18.936], [9.981, 9.413, 16.132], [1.876, 1.634, 19.343], [2.087, 2.434, 22.899], [3.84, 3.675, 20.764], [3.836, 2.759, 24.714], [3.836, 1.32, 23.189], [5.62, 4.953, 20.556], [7.337, 8.008, 24.715], [2.085, 5.16, 22.705], [2.086, 9.156, 24.289], [0.415, 7.005, 17.431], [3.886, 6.273, 21.024], [0.335, 6.57, 23.187], [5.587, 9.156, 24.29], [0.335, 1.32, 23.188], [2.086, 7.686, 22.897], [3.836, 10.45, 24.665], [3.128, 7.907, 17.416], [0.218, 9.103, 20.956], [9.082, 5.018, 20.472], [2.54, 8.646, 20.119], [7.335, 1.32, 23.19], [3.836, 6.571, 23.187], [3.915, 7.494, 19.312], [5.635, 3.916, 15.094], [9.936, 10.428, 17.476], [1.757, 6.344, 15.005], [0.518, 7.817, 19.424], [6.852, 3.02, 17.154], [0.368, 3.882, 20.334], [9.057, 3.947, 18.501], [3.46, 2.228, 15.439], [0.326, 7.106, 13.889], [3.898, 9.088, 12.425], [8.025, 0.474, 17.407], [9.45, 6.43, 15.172], [4.837, 9.388, 15.827], [0.482, 4.459, 16.895], [3.306, 9.639, 16.706], [6.836, 9.746, 16.283], [7.168, 5.636, 16.883], [7.807, 9.385, 14.672], [7.091, 8.22, 17.432], [4.96, 2.276, 14.658], [2.162, 6.279, 19.071], [2.081, 5.781, 16.907], [0.202, 1.482, 16.968], [5.724, 1.43, 19.153], [2.127, 9.976, 15.555], [3.616, 0.52, 17.781], [5.697, 6.406, 19.131], [5.823, 4.531, 16.955]]}, "structure_after_r2SCAN": {"cell_angstrom": [10.5, 10.5, 30.0], "elements": "O Si Si O O O Si O O O O Si O Si Si O Si Si O O O Si Si O O O O O O O O O Si O O O Si Si O O O Si O O O O Si O Si O Si O O O O Si O O Si Si O O Si Si O O Si O Si O O O Hf O O Hf O O Hf O O O Hf Hf Hf O O Hf O O Hf O O Hf O O O Hf O O O O O O Hf Hf O O O O O O O O O O O Hf Hf O O O O O O Hf Hf O O Hf O O Hf Hf Hf O O O O Hf O Hf Hf Hf O Mo O Zr O O O O Zr O O O O O Mo Zr O O O Mo O Zr O O O O O Mo", "tags": "1101111001111010111110111011011110010100000000110000011001111100100100001221221122211221221112221111111221112112122212211121221222112222211112211111111111111111111111111111", "positions_angstrom": [[1.378, 2.459, 9.705], [1.694, 8.008, 9.404], [0.545, 3.571, 8.884], [0.374, 2.38, 12.132], [10.467, 4.644, 9.959], [8.333, 3.052, 11.919], [4.634, 2.71, 11.629], [4.433, 6.752, 5.297], [5.133, 9.379, 5.793], [8.148, 8.947, 10.161], [4.855, 5.469, 9.524], [10.218, 6.09, 10.595], [8.882, 0.588, 12.905], [8.955, 9.348, 6.934], [5.402, 9.164, 11.66], [5.259, 4.156, 5.353], [7.753, 7.506, 11.214], [7.993, 9.721, 13.068], [1.325, 8.913, 12.87], [5.043, 1.935, 10.256], [7.673, 5.813, 11.878], [8.358, 6.497, 8.187], [2.446, 9.576, 11.928], [5.765, 3.862, 12.002], [3.06, 3.135, 11.548], [4.256, 7.725, 7.734], [8.662, 6.526, 9.871], [10.488, 6.111, 12.158], [6.817, 6.023, 8.111], [4.735, 1.921, 13.07], [8.584, 8.268, 12.459], [6.52, 10.034, 12.447], [5.716, 0.638, 9.488], [9.848, 2.943, 7.91], [9.446, 10.3, 8.148], [6.132, 7.736, 11.335], [4.066, 5.213, 5.731], [1.758, 2.148, 11.284], [5.896, 3.523, 7.763], [5.955, 1.586, 5.838], [10.474, 4.151, 5.62], [6.244, 3.152, 6.217], [1.408, 8.662, 7.971], [2.59, 8.597, 5.73], [10.284, 9.016, 6.008], [8.441, 7.936, 7.507], [7.298, 4.276, 11.494], [9.569, 0.883, 10.507], [6.064, 0.06, 6.451], [7.864, 3.404, 6.031], [1.165, 8.214, 6.438], [2.559, 4.74, 5.283], [1.379, 4.453, 7.787], [7.307, 0.838, 9.513], [2.307, 0.685, 11.695], [1.242, 4.994, 6.235], [0.971, 6.608, 6.266], [2.567, 6.64, 9.364], [9.374, 1.761, 11.875], [8.636, 10.397, 9.6], [5.117, 9.873, 10.253], [7.177, 4.132, 9.882], [9.262, 3.897, 6.695], [3.867, 6.323, 8.524], [2.324, 9.061, 10.391], [5.434, 0.229, 7.951], [4.122, 8.143, 6.136], [0.317, 7.426, 9.95], [6.134, 4.733, 8.825], [9.126, 5.378, 7.337], [7.634, 10.082, 6.294], [3.843, 5.244, 7.33], [2.009, 11.317, 20.508], [5.748, 8.506, 22.839], [5.746, 11.229, 22.646], [7.736, 3.1, 18.838], [9.247, 8.505, 22.838], [7.499, 6.019, 24.601], [0.631, 3.74, 18.402], [7.473, 4.614, 20.335], [9.25, 11.229, 22.646], [0.496, 3.579, 24.651], [9.247, 4.726, 24.228], [9.309, 11.168, 20.598], [5.913, 0.823, 20.547], [3.996, 6.02, 24.601], [9.245, 3.255, 22.838], [9.52, 6.502, 17.019], [3.996, 8.828, 24.653], [7.497, 3.578, 24.656], [7.447, 8.578, 19.364], [0.431, 1.898, 21.151], [4.33, 5.982, 16.514], [9.248, 9.976, 24.229], [0.498, 8.828, 24.652], [0.498, 11.27, 24.603], [2.565, 4.652, 18.355], [2.286, 5.725, 20.503], [6.892, 1.787, 14.925], [7.548, 9.997, 20.786], [7.508, 7.103, 21.005], [5.464, 9.745, 19.419], [0.527, 7.16, 20.931], [0.496, 6.02, 24.601], [2.248, 4.726, 24.227], [3.935, 3.129, 19.104], [5.348, 4.739, 18.532], [1.027, 10.638, 18.356], [7.497, 11.268, 24.603], [9.14, 7.277, 19.024], [9.607, 2.203, 19.13], [9.249, 5.979, 22.643], [3.978, 1.676, 20.873], [2.248, 11.228, 22.646], [5.748, 5.98, 22.645], [5.748, 3.255, 22.84], [7.611, 1.995, 20.915], [5.748, 4.726, 24.228], [7.497, 7.391, 23.127], [9.304, 9.865, 18.94], [9.706, 10.348, 16.132], [2.022, 2.472, 19.295], [2.248, 3.254, 22.838], [3.984, 4.5, 20.66], [3.997, 3.579, 24.654], [3.997, 2.139, 23.129], [5.763, 5.741, 20.474], [7.498, 8.828, 24.655], [2.246, 5.98, 22.644], [2.248, 9.976, 24.228], [0.557, 7.764, 17.357], [4.016, 7.101, 20.972], [0.496, 7.39, 23.126], [5.748, 9.976, 24.229], [0.496, 2.14, 23.128], [2.247, 8.506, 22.836], [3.997, 11.27, 24.604], [3.411, 8.69, 17.293], [0.405, 9.921, 20.9], [9.206, 5.802, 20.428], [2.659, 9.471, 19.97], [7.496, 2.14, 23.129], [3.997, 7.391, 23.127], [4.074, 8.305, 19.249], [5.877, 4.525, 14.859], [10.028, 11.324, 17.501], [1.857, 6.739, 14.93], [0.656, 8.616, 19.354], [6.975, 3.667, 17.016], [0.522, 4.727, 20.254], [9.164, 4.71, 18.45], [4.351, 2.527, 15.798], [0.404, 7.315, 13.752], [3.963, 9.143, 12.414], [8.077, 1.268, 17.538], [9.538, 6.983, 15.126], [5.244, 10.354, 15.902], [0.584, 5.211, 16.883], [3.631, 10.44, 16.669], [7.296, 10.37, 16.185], [7.265, 6.312, 16.804], [7.826, 9.387, 14.598], [7.3, 8.922, 17.427], [5.494, 2.751, 14.572], [2.344, 7.076, 18.992], [2.241, 6.448, 16.867], [0.281, 2.328, 16.883], [5.844, 2.261, 19.121], [2.467, 10.802, 15.504], [3.708, 1.137, 17.969], [5.834, 7.206, 19.103], [5.957, 5.178, 16.75]]}, "run_times": ["melt and quench of 2 cells with the learned potential PET-MAD, 64 runs (172 atoms): 2,144 to 6,633 s each on 4 vCPUs (AMD EPYC, Intel Xeon).", "r²SCAN relaxation, 127 runs (172 atoms): 118 to 975 s each on 16 vCPUs (AMD EPYC, Intel Xeon).", "HSE06 single point, 4 runs (172 atoms): 532 to 841 s each on 16 vCPUs (AMD EPYC)."]}